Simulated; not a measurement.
{"formula": "ScPd6In5", "space_group": "Cmmm", "property": "electric field gradients and quadrupole couplings", "method": {"name": "r²SCAN", "program": "our DFT code", "known_error": "In our tests on 74 crystals, 83 quadrupole couplings of various elements lay typically 10% from the measured ones, and within 25% four times in five, though small ones can be far off."}, "notes": ["The gradients are for atoms at rest. Vzz is the tensor's principal value of largest size. A coupling is the size of eQVzz/h, for the isotope's tabulated quadrupole moment Q (Stone, IAEA, INDC(NDS)-0833, 2021). A site's number counts its element's sites in the structure's order.", "Spin–orbit coupling is left out, which can move the gradients at and beside In. In our tests it moved some heavy elements' by next to nothing, and Bi's in Bi₂Se₃ by over half."], "caution": "Some of these results are doubtful; see the notes after them.", "values": {"sites": {"Sc": {"Vzz_1e21_V_per_m2": -0.36, "asymmetry": 0.95, "isotope": "45Sc", "quadrupole_coupling_size_MHz": 1.93, "highest_NQR_line_MHz": 0.374}, "Pd1": {"Vzz_1e21_V_per_m2": 1.72, "asymmetry": 0.09, "isotope": "105Pd", "quadrupole_coupling_size_MHz": 27.5, "highest_NQR_line_MHz": 8.23}, "Pd2": {"Vzz_1e21_V_per_m2": 2.72, "asymmetry": 0.13, "isotope": "105Pd", "quadrupole_coupling_size_MHz": 43.4, "highest_NQR_line_MHz": 13.0}, "In1": {"Vzz_1e21_V_per_m2": -7.73, "asymmetry": 0.09, "Vzz_axis": "along c", "isotope": "115In", "quadrupole_coupling_size_MHz": 144, "highest_NQR_line_MHz": 24.0}, "In2": {"Vzz_1e21_V_per_m2": 3.66, "asymmetry": 0.1, "Vzz_axis": "along c", "isotope": "115In", "quadrupole_coupling_size_MHz": 68.3, "highest_NQR_line_MHz": 11.4}, "In3": {"Vzz_1e21_V_per_m2": 0.56, "asymmetry": 0.42, "Vzz_axis": "along c", "isotope": "115In", "quadrupole_coupling_size_MHz": 10.4, "highest_NQR_line_MHz": 1.71}}}, "structure": {"cell": {"a": 4.622, "b": 13.805, "c": 6.56}, "sites": [["Sc", "2a", 0, 0, 0], ["Pd", "4l", 0, 0.5, 0.2492], ["Pd", "8n", 0, 0.1669, 0.2492], ["In", "2d", 0, 0, 0.5], ["In", "4i", 0, 0.3355, 0], ["In", "4j", 0, 0.3351, 0.5]], "relaxed_in": "r²SCAN", "starting_structure": "a calculated one from the Alexandria database"}, "ground_state": {"method": "r²SCAN", "program": "our DFT code", "energy_above_hull_meV_per_atom": 4, "magnetic_order": "none"}, "notes_on_the_results": {"notes": ["At In3, a coarser mesh of k-points changes the gradient by 21%.", "By Löwdin's projections, In1's p orbital along the axis of Vzz holds 0.91 electrons, and the two across it 0.71 each on average; In2's p orbital along the axis of Vzz holds 0.71 electrons, and the two across it 0.79 each on average; In3's p orbital along the axis of Vzz holds 0.72 electrons, and the two across it 0.73 each on average. These counts move charge from anions to cations, so they compare only between sites with like neighbours, and to about 0.03 electron. In our tests an imbalance of under 0.2 electron followed the gradient poorly.", "The gradient at Pd1 and Pd2 is what is left of large parts that cancel. In our repeats of gradients over 0.3 × 10²¹ V/m² that passed our other checks, our DFT code's and VASP's sizes differed by over a quarter at 3 of 36 sites of Pd and 12 of 55 of Pt.", "At Sc, Pd1 and Pd2, a coarser mesh of k-points may change the gradient by up to a quarter, or by 0.04 × 10²¹ V/m² where it is small.", "Where the asymmetry is near 1, Vzz's sign and axis say little."]}, "run_times": {"this_property": ["Our DFT code, r²SCAN single point with electric field gradients, 2 runs (12 atoms): 13 s (432 k-points) and 19 s (900 k-points) on 16 vCPUs (AMD EPYC).", "Our DFT code, r²SCAN single point (12 atoms, 432 k-points): 17 s on 16 vCPUs (AMD EPYC).", "Together these used 13 vCPU-minutes."]}}